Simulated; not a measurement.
{"formula": "Sm9Ga4", "space_group": "I4/m", "property": "plasma frequency and Fermi velocity", "method": {"name": "r²SCAN", "program": "Our DFT code and BoltzTraP2 26.3.1", "known_error": "In our tests on 28 metals, its plasma frequencies missed the measured ones by 13% in the median and were mostly too high, most of all in the magnets Fe and FeSn, at 1.7 and 2.6 times the measured."}, "notes": ["BoltzTraP2 interpolated the bands from 214 irreducible k-points. The sums over the Fermi surface are at 300 K, without spin–orbit coupling. The plasma frequency is Drude's, unscreened. All electrons are taken to have one mean free path λ, which isn't calculated. Correlations that make electrons heavier are left out.", "The remaining notes are on the crystal's structure and ground state.", "Sm is calculated as trivalent, with its 4f electrons held in the core, so their moment and levels are left out. Its PAW file is pslibrary's, regenerated with an added f projector that was set by agreement with VASP."], "values": {"plasma_frequency_eV": 1.84, "rms_fermi_velocity_1e5_m_per_s": 2.2, "resistivity_times_mean_free_path_1e-16_ohm_m2": 34.8, "lowest_plasma_frequency_eV": 1.42, "highest_plasma_frequency_eV": 2.01, "resistivity_times_mean_free_path_along_best_axis_1e-16_ohm_m2": 29.5, "resistivity_times_mean_free_path_along_worst_axis_1e-16_ohm_m2": 54.3}, "structure": {"cell": {"a": 11.911, "c": 5.097}, "sites": [["Sm", "2a", 0, 0, 0], ["Sm", "8h", 0.093, 0.373, 0], ["Sm", "8h", 0.3158, 0.6127, 0], ["Ga", "8h", 0.1134, 0.7689, 0]], "relaxed_in": "r²SCAN", "starting_structure": "a measured one from the Crystallography Open Database"}, "ground_state": {"method": "r²SCAN", "program": "our DFT code", "energy_above_hull_meV_per_atom": 2, "magnetic_order_without_4f_moments": "none"}, "notes_on_the_results": {"notes": ["The plasma frequency is 2.01 eV in the ab plane and 1.42 along c, with a root mean square of 1.84. On their own k-mesh, these sums have 0.74 states per eV and atom at the Fermi level.", "The resistivity times λ is 29.5 × 10⁻¹⁶ Ω m² in the ab plane and 54.3 along c, with a harmonic mean of 34.8."]}, "run_times": {"this_property": ["Our DFT code, r²SCAN single point with band energies, 5 runs (13 atoms, 160 k-points): from 7 s (bands at 34 k-points) to 26 s (bands at 320 k-points) on 16 vCPUs (AMD EPYC), summing to 89 s.", "BoltzTraP2, band interpolation and Boltzmann transport, 3 runs (13 atoms, 8 bands): from 2 s (34 irreducible k-points) to 3 s (214 irreducible k-points) on 4 vCPUs (Intel Xeon), summing to 8 s.", "Together these used 24 vCPU-minutes."]}}